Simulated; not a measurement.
{"formula": "BaTb2NiO5", "space_group": "Immm", "property": "band gap", "method": {"name": "HSE06, without phonons or spin–orbit coupling", "program": "our DFT code", "known_error": "In our tests on 44 magnetic insulators of 3d metals, HSE06 missed the measured gap, mostly an edge of absorption, by 0.7 eV on average, and was usually too wide."}, "notes": ["Whether the gap is direct is judged in the zone of the magnetic cell, which is twice as large as the crystal's primitive cell and folds its bands.", "Real 4f levels can lie within the gap, and absorb light below it.", "Excitations within a partly filled d shell can absorb light far below this gap.", "The remaining notes are on the crystal's structure and ground state.", "Tb is calculated as trivalent, with its 4f electrons held in the core, so their moment and levels are left out. Its PAW file is pslibrary's, regenerated with an added f projector that was set by agreement with VASP.", "r²SCAN+U can choose the wrong magnetic order, or give one to a crystal that really has none."], "values": {"band_gap_eV": 3.61, "gap_type": "indirect", "least_direct_gap_eV": 3.82, "sizes_of_the_largest_moments_within_atomic_spheres_μB": {"Ni": 1.63}}, "structure": {"cell": {"a": 3.775, "b": 5.781, "c": 11.396}, "sites": [["Ba", "2a", 0, 0, 0], ["Tb", "4j", 0.5, 0, 0.2971], ["Ni", "2c", 0.5, 0.5, 0], ["O", "2d", 0.5, 0, 0.5], ["O", "8l", 0, 0.2401, 0.3512]], "relaxed_in": "r²SCAN+U (U = 2.4 eV on Ni)", "starting_structure": "a calculated one from the Materials Project"}, "ground_state": {"method": "r²SCAN+U", "program": "our DFT code", "energy_above_hull_meV_per_atom": 3, "band_gap_eV": 2.68, "magnetic_order_without_4f_moments": "antiferromagnetic"}, "notes_on_the_results": {"notes": ["The remaining notes are on the crystal's structure and ground state.", "Tb's filled 4f level can really lie above the anions' bands, and narrow the gap greatly. Tb₂O₃'s measured optical gap is 3.8 eV (quoted by Gillen et al., arXiv:1208.0503), while in our test HSE06 gave 5.1 with Tb's 4f shell frozen."]}, "run_times": {"this_property": ["Our DFT code, HSE06 single point with band energies (18 atoms, 30 k-points, bands at 5 k-points, spin-polarised): 4.5 min on 16 vCPUs (AMD EPYC)."]}}